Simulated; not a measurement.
{"series": "Added Cl atoms in amorphous In–Ga–Zn oxides with Ga:Zn = 2:1", "what_changes": "In's share of the cations, and the rate of cooling where the members' names differ in it", "about": "These values are gathered from the members' own records, and the series may have further members that aren't given here. A pair of members is compared in the methods that have both. The methods disagree on it if two put it in opposite orders, each by more than any stated margin, and it's otherwise too close to tell if one is within that margin. Signs are counted likewise. A percentage is null where the mean size is within the margin. Agreement between methods doesn't show that they're right.", "quantities": [{"quantity": "the mean over sites of the barrier of the lowest hop found at charge −1 (Cl moves to another place), in eV", "methods_and_checks": ["Plane-wave PAW DFT in our DFT code, in periodic amorphous cells of about 72 metal atoms that a learned potential quenched and r²SCAN relaxed. r²SCAN found the structures, and the hybrids are single points there. DD-PBE0 has 1/ε∞ of exact exchange, and HISS is a double range-separated hybrid. Each site is an O that was chosen at random, apart from its cell's others. \"HSE06, relaxed\" is no single point, but has each structure converged again in HSE06. At each charge DFT relaxed starting structures about the site. Where a first round of those gave a form of the wanted sort, with an even number of electrons, a learned potential proposed more. The lowest form of that sort was taken, which needn't be the lowest in the cell. Where hops were searched, it then settled, step by step, into any lower minimum that it reaches with its charge kept, either over less than 0.2 eV or, if that minimum is no hop away, by a way no higher than its lowest hop. The film wasn't annealed about it. Only the ion Cl⁻ was searched, between the film's atoms or in the place of an O that it pushes out. The first starts lay within about 3.5 Å of the chosen O, and were followed wherever they relaxed to. A hop moves the defect by over 1.5 Å, or changes which anions are bonded to each other. It keeps its charge all the way, and in r²SCAN has a barrier back of at least 0.15 eV. Ways on which the charge leaves for a band weren't aimed at, and don't count. A move of under 2.5 Å counts only if the ion both loses a metal and gains one. Changing places with an O was hardly searched. A hop may only cross the void that it's in, and leaving that can take several times as much, so the lowest doesn't show how mobile it is. A hop's barrier is r²SCAN's highest saddle over the start, with no zero-point energy or correction for images. Where it has several, those within 0.1 eV of that one were tested too, and some lower ones, as where its prefactor is large. Its rate adds the waiting time over any of them that lengthens the wait by a quarter or more in some method. An untested one may still be the slowest. A rate is along that one way, and counts no time in any minimum but the start. A hop's end may fall further. A single hop may be undone, so these aren't the activation energies of diffusion. A hop is a site's lowest of its sort in r²SCAN, even where the defect would sooner ionise. A site has no value where none of that sort was converged, and may have none where its search suggests a lower one, so those that have one needn't be typical. Nor has it one in a method in which the hop is shallow, with a filled level at its start or a counted saddle over the conduction edge or within 0.3 eV of it. Of a site's hops that end with the same sort of bonds among anions, only the lowest counts, and none does where a lower way was left unjoined. Two sites that lead to one form and hop count once. The methods share their sites, so they can agree on a difference that is only the sites' scatter. At 14 sites of seven such defects in two compositions, r²SCAN's search was repeated with about twice the starts and paths. Two, of F and Cl in an O's place, found lower starts and hadn't ended. Of the others' 14 lowest barriers, eight stayed within 0.05 eV, and six fell, by 3 to 23%, so a lower hop is often missed. Converged again in cells four times as large, in r²SCAN at the lower cutoff, 13 barriers moved by 0.06 eV (root mean square; 4% of their mean), and one of them by about 20%. Another, which moves 26 atoms, didn't converge there. At the same structures, 94 r²SCAN barriers, none of them O₂'s, differed in VASP by 0.05 eV (root mean square; 4% of their mean), and the oxide ion's by 9%. Against the RPA at the same structures, 131 barriers of F, Cl, N₂ and the oxide ion differed by 8% in r²SCAN, 4% in HSE06, 5% in DD-PBE0 and 14% in HISS (root mean squares, over their mean of 1.3 eV). These defects' prefactors weren't tested, and nor was the harmonic approximation. We know of no measured barrier or rate that is surely this defect's, so these values are unchecked."], "members": [{"member": "In:Ga:Zn = 0:2:1, cooled at 10 K/ps", "note": "Over 8 of 8 sites, with a standard error of about 0.11.", "r²SCAN": 1.24, "HSE06": 1.25, "DD-PBE0": 1.26, "HISS": 1.3, "HSE06, relaxed": 1.26}, {"member": "In:Ga:Zn = 1:2:1, cooled at 10 K/ps", "note": "Over 8 of 8 sites, with a standard error of about 0.30.", "r²SCAN": 1.12, "HSE06": 1.13, "DD-PBE0": 1.14, "HISS": 1.17, "HSE06, relaxed": 1.13}, {"member": "In:Ga:Zn = 2:2:1, cooled at 10 K/ps", "note": "Over 8 of 8 sites, with a standard error of about 0.20.", "r²SCAN": 1.39, "HSE06": 1.41, "DD-PBE0": 1.42, "HISS": 1.48, "HSE06, relaxed": 1.41}, {"member": "In:Ga:Zn = 3:2:1, cooled at 10 K/ps", "note": "Over 8 of 8 sites, with a standard error of about 0.21.", "r²SCAN": 1.28, "HSE06": 1.32, "DD-PBE0": 1.32, "HISS": 1.41, "HSE06, relaxed": 1.32}], "agreement": {"margin": 0.42, "all methods": {"on_each_member's_sign": {"agree": 4, "disagree": 0}, "on_each_pair's_order": {"agree": 0, "disagree": 0, "too_close_to_tell": 6}}, "HSE06 against r²SCAN": {"on_each_member's_sign": {"agree": 4, "disagree": 0}, "on_each_pair's_order": {"agree": 0, "disagree": 0, "too_close_to_tell": 6}, "mean_difference": 0.02, "mean_absolute_difference_as_percent_of_the_mean_size": 1.6, "mean_absolute_difference_in_changes_between_members_as_percent_of_their_mean_size": null}, "DD-PBE0 against r²SCAN": {"on_each_member's_sign": {"agree": 4, "disagree": 0}, "on_each_pair's_order": {"agree": 0, "disagree": 0, "too_close_to_tell": 6}, "mean_difference": 0.0275, "mean_absolute_difference_as_percent_of_the_mean_size": 2.2, "mean_absolute_difference_in_changes_between_members_as_percent_of_their_mean_size": null}, "HISS against r²SCAN": {"on_each_member's_sign": {"agree": 4, "disagree": 0}, "on_each_pair's_order": {"agree": 0, "disagree": 0, "too_close_to_tell": 6}, "mean_difference": 0.0825, "mean_absolute_difference_as_percent_of_the_mean_size": 6.6, "mean_absolute_difference_in_changes_between_members_as_percent_of_their_mean_size": null}, "HSE06, relaxed against r²SCAN": {"on_each_member's_sign": {"agree": 4, "disagree": 0}, "on_each_pair's_order": {"agree": 0, "disagree": 0, "too_close_to_tell": 6}, "mean_difference": 0.0225, "mean_absolute_difference_as_percent_of_the_mean_size": 1.8, "mean_absolute_difference_in_changes_between_members_as_percent_of_their_mean_size": null}}}, {"quantity": "the mean over sites of log10 of the rate per second of the lowest hop found at charge −1 (Cl moves to another place), at 400 °C", "methods_and_checks": ["Plane-wave PAW DFT in our DFT code, in periodic amorphous cells of about 72 metal atoms that a learned potential quenched and r²SCAN relaxed. r²SCAN found the structures, and the hybrids are single points there. DD-PBE0 has 1/ε∞ of exact exchange, and HISS is a double range-separated hybrid. Each site is an O that was chosen at random, apart from its cell's others. \"HSE06, relaxed\" is no single point, but has each structure converged again in HSE06. At each charge DFT relaxed starting structures about the site. Where a first round of those gave a form of the wanted sort, with an even number of electrons, a learned potential proposed more. The lowest form of that sort was taken, which needn't be the lowest in the cell. Where hops were searched, it then settled, step by step, into any lower minimum that it reaches with its charge kept, either over less than 0.2 eV or, if that minimum is no hop away, by a way no higher than its lowest hop. The film wasn't annealed about it. Only the ion Cl⁻ was searched, between the film's atoms or in the place of an O that it pushes out. The first starts lay within about 3.5 Å of the chosen O, and were followed wherever they relaxed to. A hop moves the defect by over 1.5 Å, or changes which anions are bonded to each other. It keeps its charge all the way, and in r²SCAN has a barrier back of at least 0.15 eV. Ways on which the charge leaves for a band weren't aimed at, and don't count. A move of under 2.5 Å counts only if the ion both loses a metal and gains one. Changing places with an O was hardly searched. A hop may only cross the void that it's in, and leaving that can take several times as much, so the lowest doesn't show how mobile it is. A hop's barrier is r²SCAN's highest saddle over the start, with no zero-point energy or correction for images. Where it has several, those within 0.1 eV of that one were tested too, and some lower ones, as where its prefactor is large. Its rate adds the waiting time over any of them that lengthens the wait by a quarter or more in some method. An untested one may still be the slowest. A rate is along that one way, and counts no time in any minimum but the start. A hop's end may fall further. A single hop may be undone, so these aren't the activation energies of diffusion. A hop is a site's lowest of its sort in r²SCAN, even where the defect would sooner ionise. A site has no value where none of that sort was converged, and may have none where its search suggests a lower one, so those that have one needn't be typical. Nor has it one in a method in which the hop is shallow, with a filled level at its start or a counted saddle over the conduction edge or within 0.3 eV of it. Of a site's hops that end with the same sort of bonds among anions, only the lowest counts, and none does where a lower way was left unjoined. Rates are from harmonic transition-state theory with quantum modes and no thermal expansion, times Skodje and Truhlar's tunnelling factor for a parabolic barrier. A prefactor is one saddle's rate divided by exp(−barrier/kT), so it includes the zero-point energy, which the barrier leaves out. Every method's rate has r²SCAN's prefactor, in which any other mode within 15 cm⁻¹ of zero counts as 15. Two sites that lead to one form and hop count once. The methods share their sites, so they can agree on a difference that is only the sites' scatter. At 14 sites of seven such defects in two compositions, r²SCAN's search was repeated with about twice the starts and paths. Two, of F and Cl in an O's place, found lower starts and hadn't ended. Of the others' 14 lowest barriers, eight stayed within 0.05 eV, and six fell, by 3 to 23%, so a lower hop is often missed. Converged again in cells four times as large, in r²SCAN at the lower cutoff, 13 barriers moved by 0.06 eV (root mean square; 4% of their mean), and one of them by about 20%. Another, which moves 26 atoms, didn't converge there. At the same structures, 94 r²SCAN barriers, none of them O₂'s, differed in VASP by 0.05 eV (root mean square; 4% of their mean), and the oxide ion's by 9%. Against the RPA at the same structures, 131 barriers of F, Cl, N₂ and the oxide ion differed by 8% in r²SCAN, 4% in HSE06, 5% in DD-PBE0 and 14% in HISS (root mean squares, over their mean of 1.3 eV). These defects' prefactors weren't tested, and nor was the harmonic approximation. We know of no measured barrier or rate that is surely this defect's, so these values are unchecked."], "members": [{"member": "In:Ga:Zn = 0:2:1, cooled at 10 K/ps", "note": "Over 8 of 8 sites, with a standard error of about 0.64.", "r²SCAN": 3.1, "HSE06": 3.0, "DD-PBE0": 3.0, "HISS": 2.7, "HSE06, relaxed": 3.0}, {"member": "In:Ga:Zn = 1:2:1, cooled at 10 K/ps", "note": "Over 8 of 8 sites, with a standard error of about 2.20.", "r²SCAN": 4.5, "HSE06": 4.4, "DD-PBE0": 4.4, "HISS": 4.1, "HSE06, relaxed": 4.4}, {"member": "In:Ga:Zn = 2:2:1, cooled at 10 K/ps", "note": "Over 8 of 8 sites, with a standard error of about 1.65.", "r²SCAN": 2.0, "HSE06": 1.9, "DD-PBE0": 1.8, "HISS": 1.4, "HSE06, relaxed": 1.9}, {"member": "In:Ga:Zn = 3:2:1, cooled at 10 K/ps", "note": "Over 8 of 8 sites, with a standard error of about 1.46.", "r²SCAN": 3.1, "HSE06": 2.9, "DD-PBE0": 2.8, "HISS": 2.1, "HSE06, relaxed": 2.8}], "agreement": {"margin": 3.11, "all methods": {"on_each_member's_sign": {"agree": 1, "disagree": 0, "too_close_to_tell": 3}, "on_each_pair's_order": {"agree": 0, "disagree": 0, "too_close_to_tell": 6}}, "HSE06 against r²SCAN": {"on_each_member's_sign": {"agree": 1, "disagree": 0, "too_close_to_tell": 3}, "on_each_pair's_order": {"agree": 0, "disagree": 0, "too_close_to_tell": 6}, "mean_difference": -0.125, "mean_absolute_difference_as_percent_of_the_mean_size": 3.9, "mean_absolute_difference_in_changes_between_members_as_percent_of_their_mean_size": null}, "DD-PBE0 against r²SCAN": {"on_each_member's_sign": {"agree": 1, "disagree": 0, "too_close_to_tell": 3}, "on_each_pair's_order": {"agree": 0, "disagree": 0, "too_close_to_tell": 6}, "mean_difference": -0.175, "mean_absolute_difference_as_percent_of_the_mean_size": 5.5, "mean_absolute_difference_in_changes_between_members_as_percent_of_their_mean_size": null}, "HISS against r²SCAN": {"on_each_member's_sign": {"agree": 1, "disagree": 0, "too_close_to_tell": 3}, "on_each_pair's_order": {"agree": 0, "disagree": 0, "too_close_to_tell": 6}, "mean_difference": -0.6, "mean_absolute_difference_as_percent_of_the_mean_size": 18.9, "mean_absolute_difference_in_changes_between_members_as_percent_of_their_mean_size": null}, "HSE06, relaxed against r²SCAN": {"on_each_member's_sign": {"agree": 1, "disagree": 0, "too_close_to_tell": 3}, "on_each_pair's_order": {"agree": 0, "disagree": 0, "too_close_to_tell": 6}, "mean_difference": -0.15, "mean_absolute_difference_as_percent_of_the_mean_size": 4.7, "mean_absolute_difference_in_changes_between_members_as_percent_of_their_mean_size": null}}}, {"quantity": "the mean over sites of the formation energy at charge −1, in eV", "methods_and_checks": ["Plane-wave PAW DFT in our DFT code, in periodic amorphous cells of about 72 metal atoms that a learned potential quenched and r²SCAN relaxed. r²SCAN found the structures, and the hybrids are single points there. DD-PBE0 has 1/ε∞ of exact exchange, and HISS is a double range-separated hybrid. Each site is an O that was chosen at random, apart from its cell's others. \"HSE06, relaxed\" is no single point, but has each structure converged again in HSE06. At each charge DFT relaxed starting structures about the site. Where a first round of those gave a form of the wanted sort, with an even number of electrons, a learned potential proposed more. The lowest form of that sort was taken, which needn't be the lowest in the cell. Where hops were searched, it then settled, step by step, into any lower minimum that it reaches with its charge kept, either over less than 0.2 eV or, if that minimum is no hop away, by a way no higher than its lowest hop. The film wasn't annealed about it. Only the ion Cl⁻ was searched, between the film's atoms or in the place of an O that it pushes out. The first starts lay within about 3.5 Å of the chosen O, and were followed wherever they relaxed to. A formation energy has the Fermi level at the same method's conduction edge, counts Cl from ½Cl₂ at rest, and has Kumagai and Oba's correction for a charge's images. A site that has no such form, as one that traps nothing, has no value. Two sites that lead to one form count once. The methods share their sites, so they can agree on a difference that is only the sites' scatter. At 30 sites of ten such defects in three compositions, r²SCAN's search was repeated with up to twice the starts and other random shakes. Of their 55 forms, 51 kept their energy within 0.05 eV. The other four differed by 0.3 to 0.5 eV (20 to 35% of r²SCAN's mean gap), two each way, so a search can miss a lower form. In cells four times as large, relaxed again in r²SCAN at the lower cutoff and with no new search, 55 formation energies moved by 0.13 eV, and 39 levels by 0.12 (root mean squares; both about 9% of that gap). Those of charged added O, of two holes and of two trapped electrons moved by up to 0.5. At the same structures, 16 r²SCAN levels differed in VASP by 0.04 eV, and 47 formation energies by 0.08 (root mean squares; 3 and 6% of that gap). No energy or level of this defect in an amorphous film was compared with a measurement, so those and their trends with composition are unchecked. In crystals, the enthalpies of making ZnCl₂, GaCl₃ and InCl₃ from their metals' oxides and Cl₂, with O₂ given off, were compared with measured ones, at 298 K and with r²SCAN's harmonic modes. HSE06's were 0.06 eV off for each Cl (a root mean square; 25% of these small enthalpies), within our bar of 0.2 eV, r²SCAN's 28%, DD-PBE0's 24% and HISS's 9%. HSE06's changes between metals were off by 12% of the measured changes, within our bar of 50%. None has dispersion, which would lower these open crystals, so errors may cancel there. HSE06's gap of amorphous InGaZnO₄ is 21% under measured ones, and DD-PBE0's and HISS's are 8 to 9% over."], "members": [{"member": "In:Ga:Zn = 0:2:1, cooled at 10 K/ps", "note": "Over 8 of 8 sites, with a standard error of about 0.18. Hops were searched at 8 sites, which lets a form settle lower.", "r²SCAN": -1.38, "HSE06": -1.31, "DD-PBE0": -1.95, "HISS": -1.84, "HSE06, relaxed": -1.33}, {"member": "In:Ga:Zn = 1:2:1, cooled at 10 K/ps", "note": "Over 8 of 8 sites, with a standard error of about 0.21. Hops were searched at 7 sites, which lets a form settle lower.", "r²SCAN": -1.1, "HSE06": -0.96, "DD-PBE0": -1.46, "HISS": -1.43, "HSE06, relaxed": -1.01}, {"member": "In:Ga:Zn = 2:2:1, cooled at 10 K/ps", "note": "Over 7 of 8 sites, with a standard error of about 0.21. Hops were searched at 8 sites, which lets a form settle lower.", "r²SCAN": -0.68, "HSE06": -0.57, "DD-PBE0": -1.04, "HISS": -1.15, "HSE06, relaxed": -0.61}, {"member": "In:Ga:Zn = 3:2:1, cooled at 10 K/ps", "note": "Over 8 of 8 sites, with a standard error of about 0.15. Hops were searched at 8 sites, which lets a form settle lower.", "r²SCAN": -0.67, "HSE06": -0.54, "DD-PBE0": -0.95, "HISS": -1.12, "HSE06, relaxed": -0.58}], "agreement": {"margin": 0.3, "all methods": {"on_each_member's_sign": {"agree": 4, "disagree": 0}, "on_each_pair's_order": {"agree": 3, "disagree": 0, "too_close_to_tell": 3}}, "HSE06 against r²SCAN": {"on_each_member's_sign": {"agree": 4, "disagree": 0}, "on_each_pair's_order": {"agree": 4, "disagree": 0, "too_close_to_tell": 2}, "mean_difference": 0.113, "mean_absolute_difference_as_percent_of_the_mean_size": 11.7, "mean_absolute_difference_in_changes_between_members_as_percent_of_their_mean_size": 9.0}, "DD-PBE0 against r²SCAN": {"on_each_member's_sign": {"agree": 4, "disagree": 0}, "on_each_pair's_order": {"agree": 4, "disagree": 0, "too_close_to_tell": 2}, "mean_difference": -0.392, "mean_absolute_difference_as_percent_of_the_mean_size": 41.0, "mean_absolute_difference_in_changes_between_members_as_percent_of_their_mean_size": 34.1}, "HISS against r²SCAN": {"on_each_member's_sign": {"agree": 4, "disagree": 0}, "on_each_pair's_order": {"agree": 3, "disagree": 0, "too_close_to_tell": 3}, "mean_difference": -0.427, "mean_absolute_difference_as_percent_of_the_mean_size": 44.6, "mean_absolute_difference_in_changes_between_members_as_percent_of_their_mean_size": 16.9}, "HSE06, relaxed against r²SCAN": {"on_each_member's_sign": {"agree": 4, "disagree": 0}, "on_each_pair's_order": {"agree": 4, "disagree": 0, "too_close_to_tell": 2}, "mean_difference": 0.075, "mean_absolute_difference_as_percent_of_the_mean_size": 7.8, "mean_absolute_difference_in_changes_between_members_as_percent_of_their_mean_size": 5.5}}}]}